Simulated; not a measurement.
{"formula": "La7Ir4Pd", "space_group": "Cm", "property": "Mössbauer parameters", "of": {"nucleus": "193Ir"}, "method": {"name": "r²SCAN", "program": "dft", "known_error": "These runs use's own PAW data, which differ from the ground state's."}, "notes": ["Spin–orbit coupling is left out, which can move the gradients at and beside Ir. In our tests it moved some heavy elements' by next to nothing, and Bi's in Bi₂Se₃ by over half."], "structure": {"cell": {"a": 13.873, "b": 4.094, "c": 12.374, "beta": 104.58}, "sites": [["La", "2a", 0, 0, 0], ["La", "2a", 0.0851, 0, 0.3038], ["La", "2a", 0.2203, 0, 0.8452], ["La", "2a", 0.3906, 0, 0.4018], ["La", "2a", 0.4806, 0, 0.709], ["La", "2a", 0.6928, 0, 0.5648], ["La", "2a", 0.7837, 0, 0.1385], ["Ir", "2a", 0.051, 0, 0.5631], ["Ir", "2a", 0.4382, 0, 0.1739], ["Ir", "2a", 0.6175, 0, 0.928], ["Ir", "2a", 0.7379, 0, 0.3531], ["Pd", "2a", 0.8505, 0, 0.7787]], "relaxed_in": "r²SCAN", "starting_structure": "a calculated one from the Alexandria database"}, "values": {"sites": {"Ir1": {"isomer_shift_mm_per_s": 2.68, "quadrupole_splitting_mm_per_s": -3.95, "Vzz_1e21_V_per_m2": -25.3, "asymmetry": 0.25, "Vzz_axis": "at 79° to its shortest bond (to La)"}, "Ir2": {"isomer_shift_mm_per_s": 2.8, "quadrupole_splitting_mm_per_s": -1.59, "Vzz_1e21_V_per_m2": -9.79, "asymmetry": 0.57, "Vzz_axis": "at 84° to its shortest bond (to La)"}, "Ir3": {"isomer_shift_mm_per_s": 3.65, "quadrupole_splitting_mm_per_s": -1.25, "Vzz_1e21_V_per_m2": -8.12, "asymmetry": 0.07, "Vzz_axis": "towards a neighbouring La"}, "Ir4": {"isomer_shift_mm_per_s": 3.64, "quadrupole_splitting_mm_per_s": 0.95, "Vzz_1e21_V_per_m2": 6.14, "asymmetry": 0.19, "Vzz_axis": "at 29° to its shortest bond (to La)"}}, "mean_isomer_shift_mm_per_s": 3.19}, "ground_state": {"method": "r²SCAN", "program": "dft", "energy_above_hull_meV_per_atom": 29, "magnetic_order": "none"}, "notes_on_the_results": {"notes": ["The parameters are for atoms at rest. Velocities are for the γ ray of 73 keV. The splitting has the sign of eQVzz, for the ground level's tabulated quadrupole moment Q of +751 mb (Stone, IAEA, INDC(NDS)-0833, 2021). A site's number counts its element's sites in the structure's order.", "By Löwdin's projections in the DFT code, Ir1's d orbitals hold 8.17 electrons, and dxy + dx²−y² − (dxz + dyz)/2 − dz² is −0.01, with z along the axis of Vzz; Ir2's d orbitals hold 8.19 electrons, and dxy + dx²−y² − (dxz + dyz)/2 − dz² is 0.00, with z along the axis of Vzz; Ir3's d orbitals hold 8.14 electrons, and dxy + dx²−y² − (dxz + dyz)/2 − dz² is +0.02, with z along the axis of Vzz. These counts move charge from anions to cations, so they compare only between sites with like neighbours, and to about 0.03 electron. A positive imbalance makes Vzz more positive, but uneven p orbitals, which aren't counted, often outweigh it.", "The isomer shift is against Ir metal, from the density at the nucleus by a straight line that is fitted to the measured shifts of 7 sites. So few sites make the known error itself unsure, and five of them are complex ions, which we calculated in salts of our own choice."]}, "run_times": {"this_property": ["r²SCAN single point with electric field gradients (12 atoms, 640 k-points): 2.3 min on 16 vCPUs (Intel Xeon).", "r²SCAN single point with electric field gradients on a coarser k-mesh as a check (12 atoms, 288 k-points): 6.6 min on 4 vCPUs (Intel Xeon).", "r²SCAN single point (12 atoms, 288 k-points): 48 s on 16 vCPUs (AMD EPYC).", "Together these used 77 vCPU-minutes."]}}